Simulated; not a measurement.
{"fragment": "Cu(iPr-amd)", "formula": "CuC8H17N2", "covered_by": "CH3CH(CH2)CH3*, 5 in the cell, or 2.7 a nm²", "abbreviations": {"CH3CH(CH2)CH3": "isobutyl, C4H9", "iPr-amd": "N,N'-diisopropylacetamidinate, C8H17N2"}, "face": "θ-CuAl₂(001)", "about": "Part of a network of reactions for the thermal atomic layer deposition of CuAl2 on itself. The slab was cut from the crystal at rev-vdW-DF2's lattice (a = 6.044, c = 4.870 Å), and is 7.1 Å thick, with its lowest 55% of atoms held and Al outermost. In rev-vdW-DF2 it had the lowest surface energy of 29 endings of 9 low-index faces that aren't polar, each in its smallest cell, at chemical potentials midway between those of the film's equilibria with its two neighbouring solids. In rev-vdW-DF2's tests of this slab with Cl, CO and an adatom, a finer k-mesh than the energies' moved an energy of adsorption by up to 0.07 eV (5.8%), a wider cell (where the site was the same) by 0.02 eV (1.8%), and more held layers by 0.10 eV (8.0%), where the percentages are of those energies' mean size. The film is taken to be this form of the crystal, though it may grow in another, or be amorphous.", "method": "Plane-wave PAW DFT in our DFT code. rev-vdW-DF2 made the structures and vibrations, from starts that learned potentials proposed, and r²SCAN+rVV10, optB88-vdW and RPBE are single points on those structures. optB88-vdW is close kin to rev-vdW-DF2, so their agreement shows little. RPBE has no dispersion, so it binds large fragments too weakly, to the slab and to each other. A star marks what is adsorbed. Energies are electronic, with no zero-point energy unless they say so. PET-MAD ran with D3 dispersion. The slab is Al80Cu30, with its lowest 60 atoms held, in a cell of 1.83 nm² by 25 Å, with a dipole correction. Its k-mesh is 2×2 shifted for structures and 3×3 for energies, which are extrapolated from a Gaussian smearing of 0.2 eV. Each energy had a search for lower electronic states. rev-vdW-DF2's also tested for a magnet, and the other methods have spin only where it found one. In a bond or a structure the slab's atoms are marked (s) and the layer's (l), and z is from the slab's highest atom under the layer alone. Atoms count as bonded within 1.22 times the sum of their covalent radii plus 0.1 Å, and hollows of different stacking aren't told apart. Wavenumbers are with the slab held still, so by the reduced mass the stretch of a bond to one of its atoms is too low, by up to about half where that atom is much the lighter. The layer is held still too, so the stretch of a heavy atom's bond to one of its light atoms can be several times too low. The layer's copies are spectators, and whatever the equation names is added to them. Every structure has that same count, which stay whole on the slab but are arranged anew, and its energy is taken against the layer alone, as its own search arranged it, which needn't be the lowest way. What is added can squeeze the spectators into the rest of a small cell, which can cost more than on a wide face at this coverage. Only a metal atom that is added, bare or in a complex, may bond to spectators, and not if one of its ligands is their like. Any other bond to one counts as another species, and so as another step. Whether such a layer would form, or last at a process's temperature, isn't tested here.", "the_layer_alone_in_rev-vdW-DF2": {"copies_by_their_bonds": {"C to 1 Al": 5}}, "known_errors": ["Against 9 binding energies of H, O and small molecules on Ru, Rh and Ir, derived from measurements, the mean absolute error was 0.33 eV (29% of the mean size) in rev-vdW-DF2, 0.49 (43%) in r²SCAN+rVV10, 0.33 (29%) in optB88-vdW and 0.29 (25%) in RPBE. In rev-vdW-DF2, all of them were too strong. RPBE's error is mostly that of NH₃ and two alkanes, which it binds too weakly or not at all. In rev-vdW-DF2, 7 differences between them of over 0.2 eV (0.61 on average) were 25% off, and 100% had the right sign. So rev-vdW-DF2 missed our pass mark (0.2 eV and 25%, with differences under 50% off and 85% right in sign). Trends between faces are barely tested. No measured case had a halogen, a precursor or a large ligand, or was on Mo or a compound.", "In all 26 whole reactions that were checked against tabulated enthalpies (of metal halides, carbonyls and RuO₄), all four methods put the way from the gaseous precursor to the film too far uphill, by a mean 1.6 to 1.9 eV a molecule (47% to 57% of the mean size). Their spread doesn't show this error, and how it's shared among the steps is unknown.", "That check is of clean faces. Among spectators only two values were checked, water's binding among O on Ru and CO's barrier to burning among O on Rh (with 0.44 of a layer, against the measured 0.5), and the mean absolute error was 0.18 eV (20% of the mean size) in rev-vdW-DF2, 0.33 (37%) in r²SCAN+rVV10, 0.18 (21%) in optB88-vdW and 0.27 (30%) in RPBE. These are too few for a pass.", "A lower arrangement may exist. A fragment that is no step's reactant has seldom had such a start.", "Of 161 random states and tops on covered faces, a search twice as long from another seed found one lower by over 0.1 eV for 29 (18%), by 1.12 eV at most, and only a higher one for 25. It found one for 1 of the 2 that had none.", "In 14 random cases with no spin in the narrower cells, VASP's r²SCAN+rVV10 gave the saddles' heights over their two ends within 0.008 eV of this program's on average (1.0% of their mean size), and 0.04 eV at worst."], "search": "The learned potential PET-MAD relaxed 112 starts, and then 64 changes to the lowest. The starts brought the free molecule down onto the layer or into a hole in it, or took its poses from the clean face, so a lower form may lie behind a barrier. Another learned potential relaxed the lowest again. DFT relaxed 4 of the proposed structures. The given state is from one that was taken from the path of a step.", "reaction": "Cu(iPr-amd)(g) → Cu(iPr-amd)*", "its_energy_eV": {"covered": {"rev-vdW-DF2": -4.46, "r²SCAN+rVV10": -4.87, "optB88-vdW": -4.77, "RPBE": -1.84, "range": "3.03 eV, 76% of their mean size (0.41 eV without RPBE)", "signs": "agree"}, "clean": {"rev-vdW-DF2": -4.31, "r²SCAN+rVV10": -4.68, "optB88-vdW": -4.43, "RPBE": -2.87}}, "rise_from_the_clean_face_eV": {"rev-vdW-DF2": -0.14, "r²SCAN+rVV10": -0.2, "optB88-vdW": -0.34, "RPBE": 1.04, "range": "1.38 eV, 321% of their mean size (0.20 eV without RPBE)", "signs": "differ, but only by RPBE's"}, "entrance": "PET-MAD pressed the molecule through the layer onto the slab and lifted it off in several ways, and DFT relaxed only the highest point of the lowest one or two, with the height of its centre held and springs that keep its bonds from stretching far, which can raise it. A point whose layer then moved by over 0.8 Å is passed over, so the easiest way in may be lower. It lay 6.7 Å from the slab, and at -0.28 eV against the free molecule in rev-vdW-DF2. So no clear barrier over the gas was seen, but the potential may hide one further in. The layer moved by up to 0.4 Å in that relaxation, so a point further in may lie higher.", "in_rev-vdW-DF2": {"bonded": "Cu to 4 Al and 1 Cu; N to 1 Al", "bonded_on_the_clean_face": "Cu to 4 Al and 1 Cu; N to 1 Al", "bonds_to_the_slab_Å": {"Cu1–Cu(s)": [2.36], "Cu1–Al(s)": [2.54, 2.54, 2.56, 2.59], "N18–Al(s)": [1.96]}, "own_bonds_Å": {"C2–C6": 1.52, "Cu1–N7": 1.92, "C6–N7": 1.33, "N7–C8": 1.48, "C8–C10": 1.53, "C8–C14": 1.52, "C6–N18": 1.35, "N18–C19": 1.48, "C19–C21": 1.53, "C19–C25": 1.53}, "bader_charge_e": -1.24, "bader_charges_e": {"Cu1": -0.5, "C2": 0.02, "C6": 1.01, "N7": -1.11, "C8": 0.35, "C10": 0.02, "C14": 0.01, "N18": -1.35, "C19": 0.33, "C21": 0.01, "C25": 0.01}, "work_function_eV": {"the_layer_alone": 4.08, "with_it": 3.68}, "to_the_nearest_spectators_Å": ["H24–H(l) 1.93", "H5–H(l) 2.31", "H11–H(l) 2.35"], "structure_Å": "Cu1 0.00 0.00 0.79; C2 2.13 -0.82 4.38; H3 1.46 -0.25 5.05; H4 3.15 -0.55 4.63; H5 2.00 -1.89 4.61; C6 1.79 -0.55 2.93; N7 0.50 -0.52 2.57; C8 -0.53 -0.86 3.57; H9 -0.07 -1.48 4.36; C10 -1.07 0.42 4.21; H11 -1.51 1.06 3.43; H12 -1.85 0.20 4.95; H13 -0.27 1.00 4.70; C14 -1.63 -1.71 2.96; H15 -1.22 -2.60 2.47; H16 -2.20 -1.14 2.20; H17 -2.34 -2.03 3.74; N18 2.75 -0.35 2.01; C19 4.18 -0.28 2.41; H20 4.71 -0.16 1.44; C21 4.76 -1.59 2.96; H22 4.52 -2.42 2.28; H23 4.40 -1.87 3.96; H24 5.85 -1.52 3.01; C25 4.52 0.99 3.20; H26 3.86 1.15 4.07; H27 4.41 1.87 2.55; H28 5.55 0.95 3.56; Cu(s) 0.18 0.13 -1.56; Al(s) 2.47 0.00 0.11; Al(s) 0.30 -2.12 -0.57; Al(s) 0.18 2.29 -0.40; Al(s) -2.17 0.00 -0.53; H(l) 7.45 -0.81 2.19; H(l) 1.04 -3.94 5.04; H(l) -2.66 3.10 3.62"}, "doubts": ["Some of these results are doubtful; see the notes after them."], "notes_on_the_results": {"doubts": ["Cu(iPr-amd)*, with the layer, moves an atom of the slab by about 0.88 Å, so it doesn't simply lie on the face as that was cut."]}, "run_times": ["a search for a fragment's layers with the learned potential PET-MAD (266 atoms): 10,090 s on 16 vCPUs (AMD EPYC).", "anneals by molecular dynamics, and relaxations with a learned potential, and not DFT (175 atoms): 129 s on one shared H100.", "relaxations with a learned potential, and not DFT, 2 runs (175 to 203 atoms): 1 to 3 s each on one shared H100.", "rev-vdW-DF2 relaxation of a slab in our DFT code, 9 runs (175 to 203 atoms): 218 to 642 s each on 16 vCPUs (AMD EPYC, Intel Xeon).", "rev-vdW-DF2 single point on a slab in our DFT code, with a search for lower electronic states, 7 runs (175 atoms): 33 to 447 s each on 16 vCPUs (AMD EPYC, Intel Xeon).", "a search for a fragment's poses with the learned potential PET-MAD (138 atoms): 2,123 s on 16 vCPUs (Intel Xeon).", "a search for a fragment's poses among spectators with the learned potential PET-MAD (203 atoms): 5,353 s on 16 vCPUs (Intel Xeon).", "r²SCAN+rVV10 single point on a slab in our DFT code, with a search for lower electronic states, 3 runs (175 atoms): 291 to 480 s each on 16 vCPUs (AMD EPYC, Intel Xeon).", "optB88-vdW single point on a slab in our DFT code, with a search for lower electronic states, 3 runs (175 atoms): 197 to 298 s each on 16 vCPUs (AMD EPYC, Intel Xeon).", "RPBE single point on a slab in our DFT code, with a search for lower electronic states, 3 runs (175 atoms): 111 to 333 s each on 16 vCPUs (AMD EPYC, Intel Xeon).", "rev-vdW-DF2 single point on a slab in our DFT code, with a search for lower electronic states, 2 runs (203 atoms): 275 to 431 s each on 32 vCPUs (AMD EPYC).", "rev-vdW-DF2 force constants of an adsorbate by finite differences in our DFT code, 5 runs (203 atoms): 705 to 3,000 s each on 16 vCPUs (AMD EPYC, Intel Xeon).", "r²SCAN+rVV10 single point on a slab in our DFT code, with a search for lower electronic states, 2 runs (203 atoms): 190 to 275 s each on 32 vCPUs (AMD EPYC, Intel Xeon).", "optB88-vdW single point on a slab in our DFT code, with a search for lower electronic states, 2 runs (203 atoms): 109 to 126 s each on 32 vCPUs (AMD EPYC).", "RPBE single point on a slab in our DFT code, with a search for lower electronic states, 2 runs (203 atoms): 53 to 57 s each on 32 vCPUs (AMD EPYC, Intel Xeon).", "rev-vdW-DF2 relaxation with a molecule's height held in our DFT code, with the learned potential PET-MAD choosing the steps, 2 runs (203 atoms): 1,203 to 1,213 s each on 16 vCPUs (Intel Xeon)."]}